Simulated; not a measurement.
{"formula": "RbTlCdBr4", "space_group": "P2_1/m", "property": "orbital make-up of the electronic states", "method": {"name": "r²SCAN+rVV10, with Löwdin's projections of the states", "program": "our DFT code", "known_error": "In our tests on 61 crystals, our DFT code and VASP agreed within 0.05 eV on a centre and 1 point on a share nine times in ten, but another choice of orbitals often changes a share by 10 to 60% of itself, and typically moves a centre by 0.1 eV, or by 0.3 for an early metal's d and 0.7 for a metal's p."}, "notes": ["Our DFT code projects the states on free atoms' orbitals, made orthogonal by Löwdin's method, and our own script averages over energy, so counts and shares are approximate.", "A shell's centre is the mean energy of the middle 80% of its filled states, over all its element's atoms, and its marks are the means around their 10% and 90% points. Its count includes its share of the bonds, so a formally empty shell has one too.", "In our tests against measurement (in arXiv:1505.05245 and arXiv:2007.11150), r²SCAN put the d states of Zn and Cd 1.6 to 3.2 eV too high.", "Energies are from the valence-band top, and states are counted down to −17 eV. A shell may have gaps between its marks, so its centre is a mean and needn't be a level. Weight in a distant band can pull a mark far out, and the centre too.", "The shares of the highest filled and the lowest empty state are means over any states that are degenerate with them. Those within 0.3 eV can differ, since a flatter band nearby can outweigh that state.", "These states are calculated without spin–orbit coupling, which would split Br 4p, Rb 4p and Tl 6p.", "The remaining notes are on the crystal's structure and ground state.", "Without spin–orbit coupling, the gap in r²SCAN+rVV10 of a halide of Tl or Pb is typically about 10% too narrow."], "caution": "Some of these results are doubtful; see the notes after them.", "values": {"filled_shells": {"Rb 4p": {"electrons_per_atom": 6.0, "centre_eV": -9.44, "lower_mark_eV": -9.5, "upper_mark_eV": -9.4}, "Tl 6s": {"electrons_per_atom": 2.0, "centre_eV": -3.26, "lower_mark_eV": -4.1, "upper_mark_eV": -0.2}, "Tl 6p": {"electrons_per_atom": 0.8, "centre_eV": null, "lower_mark_eV": null, "upper_mark_eV": -1.1}, "Cd 4d": {"electrons_per_atom": 10.0, "centre_eV": -7.27, "lower_mark_eV": -7.3, "upper_mark_eV": -7.1}, "Br 4p": {"electrons_per_atom": 5.6, "centre_eV": -1.32, "lower_mark_eV": -3.0, "upper_mark_eV": -0.5}}, "shares_within_0.3_eV_of_the_valence_band_top_percent": {"Br 4p": 79, "Tl 6s": 18, "Cd 4d": 1, "the rest": 1}, "shares_within_0.3_eV_of_the_conduction_band_bottom_percent": {"Br 4p": 21, "Tl 6p": 19, "Tl 6s": 1, "the rest": 59}, "shares_of_the_highest_filled_state_percent": {"Br 4p": 78, "Tl 6s": 21, "Cd 4d": 1, "the rest": 1}, "shares_of_the_lowest_empty_state_percent": {"Br 4p": 19, "Tl 6p": 9, "Tl 6s": 2, "the rest": 70}}, "structure": {"cell": {"a": 7.453, "b": 7.465, "c": 9.339, "beta": 108.11}, "sites": [["Rb", "2e", 0.2456, 0.25, 0.4387], ["Tl", "2e", 0.2783, 0.25, 0.9455], ["Cd", "2e", 0.7291, 0.25, 0.8124], ["Br", "2e", 0.9162, 0.25, 0.6209], ["Br", "2e", 0.9227, 0.25, 0.0942], ["Br", "4f", 0.5143, 0.0124, 0.252]], "relaxed_in": "r²SCAN+rVV10", "starting_structure": "a calculated one from the Alexandria database"}, "ground_state": {"method": "r²SCAN+rVV10", "program": "our DFT code", "energy_above_hull_meV_per_atom": 49, "magnetic_order": "none"}, "notes_on_the_results": {"notes": ["Part of Tl 6p lies far down, among the s bands, which pull its lower mark down to −13.8 eV, and can pull its centre too, which comes out at −3.69 eV, so neither is given as a value.", "The highest energy at which Rb 4p holds most of the states is −9.36 eV, and the next band begins 2.00 eV above that.", "The rest of the states lies in shells that aren't named, such as most elements' outer s, or in no orbital, as between the atoms. At the conduction-band bottom it is so large that the named shells are a poor description. Most metals' empty p shells aren't projected on, so their neighbours' counts and shares take in part of that weight."]}, "run_times": {"this_property": ["Our DFT code, r²SCAN+rVV10 single point with density of states (14 atoms, 48 k-points, 448-point k-mesh for the density of states): 55 s on 16 vCPUs (Intel Xeon)."]}}